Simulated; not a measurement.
{"formula": "Zr3Pd7", "space_group": "C2/m", "property": "electric field gradients and quadrupole couplings", "method": {"name": "r²SCAN", "program": "our DFT code", "known_error": "In our tests on 74 crystals, 83 quadrupole couplings of various elements lay typically 10% from the measured ones, and within 25% four times in five, though small ones can be far off."}, "notes": ["The gradients are for atoms at rest. Vzz is the tensor's principal value of largest size. A coupling is the size of eQVzz/h, for the isotope's tabulated quadrupole moment Q (Stone, IAEA, INDC(NDS)-0833, 2021). A site's number counts its element's sites in the structure's order."], "caution": "Some of these results are doubtful; see the notes after them.", "values": {"sites": {"Zr1": {"Vzz_1e21_V_per_m2": -3.47, "asymmetry": 0.25, "isotope": "91Zr", "quadrupole_coupling_size_MHz": 14.8, "highest_NQR_line_MHz": 4.38}, "Zr2": {"Vzz_1e21_V_per_m2": 3.01, "asymmetry": 0.73, "isotope": "91Zr", "quadrupole_coupling_size_MHz": 12.8, "highest_NQR_line_MHz": 3.54}, "Pd1": {"Vzz_1e21_V_per_m2": -7.76, "asymmetry": 0.84, "Vzz_axis": "along b", "isotope": "105Pd", "quadrupole_coupling_size_MHz": 124, "highest_NQR_line_MHz": 33.6}, "Pd2": {"Vzz_1e21_V_per_m2": 3.29, "asymmetry": 0.24, "Vzz_axis": "towards a neighbouring Zr", "isotope": "105Pd", "quadrupole_coupling_size_MHz": 52.5, "highest_NQR_line_MHz": 15.6}, "Pd3": {"Vzz_1e21_V_per_m2": -6.79, "asymmetry": 0.29, "Vzz_axis": "at 48° to its shortest bond (to Pd)", "isotope": "105Pd", "quadrupole_coupling_size_MHz": 108, "highest_NQR_line_MHz": 32.0}, "Pd4": {"Vzz_1e21_V_per_m2": -10.1, "asymmetry": 0.11, "Vzz_axis": "at 89° to its shortest bond (to Zr)", "isotope": "105Pd", "quadrupole_coupling_size_MHz": 162, "highest_NQR_line_MHz": 48.3}}}, "structure": {"cell": {"a": 14.777, "b": 4.031, "c": 5.7, "beta": 102.89}, "sites": [["Zr", "2a", 0, 0, 0], ["Zr", "4i", 0.1915, 0, 0.6285], ["Pd", "2c", 0, 0, 0.5], ["Pd", "4i", 0.1993, 0, 0.1216], ["Pd", "4i", 0.3998, 0, 0.6907], ["Pd", "4i", 0.4039, 0, 0.1953]], "relaxed_in": "r²SCAN", "starting_structure": "a calculated one from the Alexandria database"}, "ground_state": {"method": "r²SCAN", "program": "our DFT code", "energy_above_hull_meV_per_atom": 60, "magnetic_order": "none"}, "notes_on_the_results": {"notes": ["By Löwdin's projections, Pd1's d orbitals hold 9.27 electrons, and dxy + dx²−y² − (dxz + dyz)/2 − dz² is −0.04, with z along the axis of Vzz; Pd3's d orbitals hold 9.27 electrons, and dxy + dx²−y² − (dxz + dyz)/2 − dz² is −0.03, with z along the axis of Vzz; Pd4's d orbitals hold 9.28 electrons, and dxy + dx²−y² − (dxz + dyz)/2 − dz² is −0.06, with z along the axis of Vzz. These counts move charge from anions to cations, so they compare only between sites with like neighbours, and to about 0.03 electron. A positive imbalance makes Vzz more positive, but uneven p orbitals, which aren't counted, often outweigh it.", "The gradient at Pd1, Pd2, Pd3 and Pd4 is what is left of large parts that cancel. In our repeats of gradients over 0.3 × 10²¹ V/m² that passed our other checks, our DFT code's and VASP's sizes differed by over a quarter at 3 of 36 sites of Pd and 12 of 55 of Pt.", "At Zr1 and Zr2, a coarser mesh of k-points may change the gradient by up to a quarter, or by 0.04 × 10²¹ V/m² where it is small.", "Where the asymmetry is near 1, Vzz's sign and axis say little."]}, "run_times": {"this_property": ["Our DFT code, r²SCAN single point with electric field gradients, 2 runs (10 atoms): 28 s (1,296 k-points) and 69 s (2,646 k-points) on 16 vCPUs (Intel Xeon).", "Our DFT code, r²SCAN single point (10 atoms, 576 k-points): 28 s on 16 vCPUs (Intel Xeon).", "Together these used 33 vCPU-minutes."]}}